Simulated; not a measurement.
{"material": "amorphous Si₅₂B₃₆Sr₁₂ oxide", "nominal_atomic_percent": {"B": 13.33, "O": 62.96, "Si": 19.26, "Sr": 4.44}, "how_its_cells_were_made": "The learned potential PET-MAD-S 1.6 cooled 6 melts of about 100 atoms (starting temperature 4100 to 4500 K) at 110 to 120 K/ps, with its pressure corrected to DFT's, to 45% of their starting temperature, and then to 300 K in a few ps. VASP, in r²SCAN+rVV10 without spin, then relaxed each glass's atoms and volume at 0 K. Springs kept the hot anions from pairing. So fast a quench leaves more disorder than a real glass has, and the composition may really crystallise or unmix.", "cell": "Number 3 of 6. One cell's values scatter about the glass's.", "atoms_in_the_cell": {"B": 14, "O": 63, "Si": 19, "Sr": 4}, "structure": {"method": "A learned potential's quench, last relaxed in r²SCAN+rVV10 by our DFT code.", "cubic_cell_side_angstrom": 11.251, "positions_angstrom": {"B": [[2.39, 11.04, 6.81], [10.34, 3.78, 5.21], [6.37, 0.39, 6.21], [10.04, 9.91, 7.41], [6.93, 2.16, 8.79], [0.67, 2.81, 4.8], [5.59, 3.52, 6.89], [5.22, 7.14, 4.87], [2.98, 9.21, 8.36], [0.6, 10.39, 0.26], [6.32, 5.79, 3.09], [10.87, 3.45, 9.69], [4.74, 5.06, 1.21], [4.56, 0.67, 3.45]], "O": [[10.91, 7.84, 1.43], [5.51, 1.89, 0.26], [0.53, 11.15, 3.7], [7.0, 1.08, 5.22], [1.01, 0.31, 10.93], [4.44, 9.13, 1.87], [2.94, 2.04, 11.14], [7.69, 2.82, 3.55], [6.52, 10.24, 0.66], [5.17, 5.69, 2.35], [2.35, 10.91, 5.48], [1.46, 8.17, 3.39], [2.62, 1.0, 7.43], [1.42, 9.76, 1.14], [5.04, 0.58, 6.53], [4.12, 10.91, 11.14], [4.3, 9.53, 8.34], [4.57, 1.31, 9.15], [4.57, 6.74, 6.0], [6.99, 3.15, 9.75], [1.99, 5.71, 10.21], [9.2, 6.78, 7.84], [5.35, 10.82, 3.64], [3.22, 0.54, 3.18], [0.53, 4.02, 5.49], [10.38, 7.51, 10.11], [3.41, 4.94, 1.0], [8.51, 8.52, 0.58], [2.13, 9.91, 7.54], [5.6, 4.54, 0.27], [10.25, 3.89, 10.85], [6.58, 2.55, 7.53], [5.92, 3.53, 5.49], [0.66, 6.53, 8.16], [10.6, 2.54, 4.49], [7.1, 10.7, 6.84], [5.13, 1.92, 3.55], [5.72, 4.83, 7.49], [6.22, 6.38, 4.31], [9.18, 10.33, 8.41], [0.57, 2.47, 1.18], [9.27, 4.37, 5.53], [2.51, 8.18, 9.12], [6.8, 9.49, 9.1], [9.81, 3.97, 2.22], [3.21, 5.87, 7.98], [10.86, 8.82, 7.75], [7.52, 5.28, 2.68], [6.91, 8.83, 2.76], [0.84, 2.72, 9.84], [4.99, 8.46, 10.66], [8.72, 10.69, 2.18], [1.79, 2.1, 4.67], [0.78, 5.05, 1.23], [10.15, 10.45, 6.2], [4.21, 3.02, 7.17], [7.7, 3.17, 1.01], [10.51, 3.72, 8.45], [7.36, 0.89, 9.06], [4.87, 8.36, 4.39], [5.52, 7.19, 8.43], [2.19, 7.29, 1.01], [10.66, 9.9, 11.08]], "Si": [[1.9, 0.53, 4.11], [2.08, 6.65, 8.91], [10.07, 8.42, 0.18], [5.02, 9.69, 0.47], [6.45, 3.19, 0.03], [1.34, 1.84, 11.14], [10.47, 7.4, 8.49], [1.2, 8.28, 1.86], [4.77, 6.13, 7.47], [2.08, 5.76, 0.6], [5.45, 8.65, 9.13], [7.62, 10.68, 8.38], [4.19, 1.46, 7.59], [6.4, 2.4, 4.45], [8.2, 3.84, 2.39], [5.4, 9.27, 3.17], [4.27, 1.2, 10.75], [7.77, 9.63, 1.56], [10.95, 3.86, 1.08]], "Sr": [[8.37, 4.7, 7.68], [9.41, 0.38, 4.16], [1.64, 3.73, 7.66], [0.65, 8.98, 5.32]]}}, "density": {"method": "The volume that VASP's r²SCAN+rVV10 gave after the learned potential's quench.", "known_error": "It was 4% from the measured density (root mean square) in 45 oxide glasses and dense films.", "g_per_cm3": 2.38}, "thermal_conductivity": {"method": "Calculated by the harmonic theory of Allen and Feldman, in r²SCAN+rVV10 without spin, by our plane-wave PAW DFT code. That relaxed the cell's atoms again at its volume, to 0.003 eV/Å, and found its force constants by perturbation theory, at 500 eV and Γ. They were interpolated to 4×4×4 wavevectors, with the long-ranged forces of the Born charges. A mode's diffusivity sums its couplings to the others by the heat flux, and we gave that sum's delta function a Gaussian's standard deviation of 1.6 meV, which is four spacings of the lower half of the modes. The modes have Bose–Einstein statistics, and the structure is frozen at every temperature. Anharmonicity, the long free paths of sound waves, any electrons' heat and a film's interfaces are left out.", "known_error": "It usually reads low, and it failed its check on films. For about 55 bulk oxide glasses at room temperature, it gave a median 0.8 of the measured value, and 0.65 to 1.1 for eight in ten. About a quarter of those were measured as diffusivities, which we multiplied by our own heat capacities. For 19 oxide and nitride films the median was 0.8 too, but that range was 0.5 to 1.6, and it predicted the changes between one laboratory's films no better than assuming none. In–Zn and In–Ga–Zn oxides read 0.45 to 0.75, and no oxide of Hf or Zr could be checked. Other temperatures are nearly unchecked, and the cold values can be much lower still, as Si₃N₄'s was at 100 K.", "at_300_k_w_per_m_k": 0.642, "along_x_y_and_z_at_300_k_w_per_m_k": [0.671, 0.592, 0.661], "by_temperature_w_per_m_k": {"100 K": 0.345, "150 K": 0.456, "200 K": 0.535, "250 K": 0.595, "300 K": 0.642, "400 K": 0.709, "500 K": 0.754, "600 K": 0.784}}, "dielectric_response": {"method": "Perturbation theory in r²SCAN+rVV10 by our DFT code, on a shifted 2×2×2 mesh, with the ions' part from the harmonic modes at Γ. One soft mode can dominate that part in a cell.", "known_error": "These weren't themselves checked against measurements. In 356 oxide cells both constants were a median 2% above those of a method in VASP, whose static constant erred by about 25% against measured oxides. That one was 1.6 to 1.8 times too high for five of nine films with much La or Zr, and only 0.4 to 0.6 of the four highest measured constants, those of Nb₂O₅, SrTa₂O₆, LaLuO₃ and a bismuth borate.", "electronic_dielectric_constant": 2.23, "static_dielectric_constant": 4.85, "mean_born_charges_e": {"B": 2.17, "O": -1.6, "Si": 3.2, "Sr": 2.39}}, "run_times": ["r²SCAN+rVV10 relaxation, perturbation theory with a field and Allen–Feldman sums in our DFT code (100 atoms): 418 s on 16 vCPUs (AMD EPYC)."]}